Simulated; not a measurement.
{"step": "RhF6* → RhF5* + F*", "covered_by": "Zn*, 16 in the cell, or 15.9 a nm²", "face": "Rh(111)", "about": "Part of a network of reactions for the thermal atomic layer deposition of Rh on itself. The slab was cut from the crystal at rev-vdW-DF2's lattice (a = 3.811 Å), and is 6.6 Å thick, with its lowest 50% of atoms held. In rev-vdW-DF2's tests of this slab with Cl, CO and an adatom, a finer k-mesh than the energies' moved an energy of adsorption by up to 0.01 eV (0.6%), a wider cell (where the site was the same) by 0.04 eV (2.1%), and more held layers by 0.06 eV (3.0%), where the percentages are of those energies' mean size. The clean slab has no moment in rev-vdW-DF2, but r²SCAN+rVV10 has a magnetic state that is 3 meV an atom lower, which isn't used.", "method": "Plane-wave PAW DFT in our DFT code. rev-vdW-DF2 made the structures and vibrations, from starts that learned potentials proposed, and r²SCAN+rVV10, optB88-vdW and RPBE are single points on those structures. optB88-vdW is close kin to rev-vdW-DF2, so their agreement shows little. RPBE has no dispersion, so it binds large fragments too weakly, to the slab and to each other. A star marks what is adsorbed. Energies are electronic, with no zero-point energy unless they say so. PET-MAD ran with D3 dispersion. The slab is Rh64, with its lowest 32 atoms held, in a cell of 1.01 nm² by 25 Å, with a dipole correction. Its k-mesh is 2×2 shifted for structures and 3×3 shifted for energies, which are extrapolated from a Gaussian smearing of 0.2 eV. Each energy had a search for lower electronic states. rev-vdW-DF2's also tested for a magnet, and the other methods have spin only where it found one. In a bond or a structure the slab's atoms are marked (s) and the layer's (l), and z is from the slab's highest atom under the layer alone. Atoms count as bonded within 1.22 times the sum of their covalent radii plus 0.1 Å, and hollows of different stacking aren't told apart. Wavenumbers are with the slab held still, so by the reduced mass the stretch of a bond to one of its atoms is too low, by up to about half where that atom is much the lighter. The layer is held still too, so the stretch of a heavy atom's bond to one of its light atoms can be several times too low. The layer serves as the surface. Its atoms stay near their places in the lowest arrangement found in which all touch the slab, and none of the slab's moves by over about 1.8 Å. Each energy is taken against that layer alone. Whatever the equation names is added to the whole layer. Whether such a layer would form, or last at a process's temperature, isn't tested here. Each reactant and product is at its lowest found, in a cell of its own with the whole layer.", "the_layer_alone_in_rev-vdW-DF2": {"copies_by_their_bonds": {"Zn to 3 Rh": 16}, "contacts_of_bonding_length_between_copies": {"Zn–Zn": 48}}, "search": "The learned potential PET-MAD began 18 scans and 40 guesses with the bonds half made, and refined the lowest. DFT tried 3 of its lowest paths, and a lower one may exist. Moves between sites are taken to be faster than the step.", "known_errors": ["Against 15 barriers of small molecules on Ru, Rh, Ir and NiAl, derived from measurements (three are those of functionals that match molecular beams, one of them RPBE), the mean absolute error was 0.41 eV (46% of the mean size) in rev-vdW-DF2, 0.50 (55%) in r²SCAN+rVV10, 0.35 (39%) in optB88-vdW and 0.16 (18%) in RPBE. On average rev-vdW-DF2 put the 7 from the gas 0.56 eV (77%) too low, the 5 splittings on the surface 0.29 eV (31%) too low and the 3 recombinations 0.28 eV (22%) too high. In rev-vdW-DF2, 29 differences between them of over 0.2 eV (0.87 on average) were 58% off, and 86% had the right sign. So rev-vdW-DF2 missed our pass mark (0.2 eV and 25%, with differences under 50% off and 85% right in sign). RPBE met it. Trends between faces are barely tested. No measured case had a halogen, a precursor or a large ligand, or was on Mo or a silicide.", "In all 26 whole reactions that were checked against tabulated enthalpies (of metal halides, carbonyls and RuO₄), all four methods put the way from the gaseous precursor to the film too far uphill, by a mean 1.6 to 1.9 eV a molecule (47% to 57% of the mean size). Their spread doesn't show this error, and how it's shared among the steps is unknown.", "That check is of clean faces. Among spectators only two values were checked, water's binding among O on Ru and CO's barrier to burning among O on Rh (with 0.44 of a layer, against the measured 0.5), and the mean absolute error was 0.18 eV (20% of the mean size) in rev-vdW-DF2, 0.33 (37%) in r²SCAN+rVV10, 0.18 (21%) in optB88-vdW and 0.27 (30%) in RPBE. These are too few for a pass.", "A lower arrangement may exist. A fragment that is no step's reactant has seldom had such a start.", "Of 161 random states and tops on covered faces, a search twice as long from another seed found one lower by over 0.1 eV for 29 (18%), by 1.12 eV at most, and only a higher one for 25. It found one for 1 of the 2 that had none.", "In 14 random cases with no spin in the narrower cells, VASP's r²SCAN+rVV10 gave the saddles' heights over their two ends within 0.008 eV of this program's on average (1.0% of their mean size), and 0.04 eV at worst."], "outcome": "The top is a saddle that was converged on DFT's forces, with a negative curvature along its mode. DFT relaxations from its two sides gave the structures before and after it. Those could stop at 0.05 eV/Å, so either may be a shelf and no true minimum.", "top_above_the_reactants_eV": {"covered": {"rev-vdW-DF2": 0.25, "r²SCAN+rVV10": 0.2, "optB88-vdW": 0.23, "RPBE": 0.23, "range": "0.05 eV, 22% of their mean size (0.05 eV without RPBE)"}, "clean": {"rev-vdW-DF2": 0.32, "r²SCAN+rVV10": 0.07, "optB88-vdW": 0.3, "RPBE": 0.77}}, "top_above_the_free_molecule_eV": {"covered": {"rev-vdW-DF2": -4.98, "r²SCAN+rVV10": -5.99, "optB88-vdW": -5.28, "RPBE": -3.65, "range": "2.34 eV, 47% of their mean size (1.01 eV without RPBE)", "signs": "agree"}, "clean": {"rev-vdW-DF2": -3.76, "r²SCAN+rVV10": -4.65, "optB88-vdW": -4.01, "RPBE": -2.29}}, "rise_of_the_top_from_the_clean_face_eV": {"rev-vdW-DF2": -1.22, "r²SCAN+rVV10": -1.34, "optB88-vdW": -1.28, "RPBE": -1.36, "range": "0.14 eV, 11% of their mean size (0.12 eV without RPBE)", "signs": "agree"}, "rates": {"about": "By transition-state theory, at kT/h over the highest in free energy of the top and the two sides, with no tunnelling, diffusion or count of equivalent paths. Where two fragments meet, a constant is per site, and is to be multiplied by both coverages. The adsorbate's atoms vibrate harmonically on a rigid slab, with imaginary modes and those under 50 cm⁻¹ raised to that, which understates the entropy of what is loosely bound. They leave out the layer's own vibrations and the entropy of its arrangements. The products apart have no energy here, so no rise to them is counted.", "°C": [200, 300, 400], "forward": {"rev-vdW-DF2_zero_point_change_to_the_top_eV": -0.04, "rev-vdW-DF2_prefactor_over_the_top_at_300_°C_per_s": "1.4e+13", "log10_rate_constant_per_s": {"rev-vdW-DF2": [10.8, 11.3, 11.6], "r²SCAN+rVV10": [11.4, 11.8, 12.0], "optB88-vdW": [11.1, 11.5, 11.8], "RPBE": [11.0, 11.4, 11.7], "range": [0.6, 0.5, 0.4], "range_without_RPBE": [0.6, 0.5, 0.4]}}, "from_the_gas": {"about": "Of an ideal gas that is trapped at every collision, and then either leaves or takes this step, on 15 sites a nm².", "collisions_per_site_and_s_at_10_Pa": [5500.0, 5000.0, 4600.0], "log10_chance_per_collision": {"rev-vdW-DF2": [0.0, 0.0, 0.0], "r²SCAN+rVV10": [0.0, 0.0, 0.0], "optB88-vdW": [0.0, 0.0, 0.0], "RPBE": [0.0, 0.0, 0.0], "range": [0.0, 0.0, 0.0], "range_without_RPBE": [0.0, 0.0, 0.0]}}}, "in_rev-vdW-DF2": {"apart": {"RhF6*": "Rh to 1 Zn; F to 2 Zn (×3)"}, "along_the_path": {"before": {"eV_against_the_top_on_the_structures_mesh": -0.23, "parting_Rh1–F7_Å": 2.06, "bonded": "Rh to 1 Zn; F to 2 Zn (×2); F to 1 Zn (×2)"}, "top": {"eV_against_the_top_on_the_structures_mesh": 0.0, "parting_Rh1–F7_Å": 2.52, "bonded": "Rh to 1 Zn; F to 2 Zn; F to 3 Zn; F to 1 Zn (×2)"}, "after": {"eV_against_the_top_on_the_structures_mesh": -2.63, "parting_Rh1–F7_Å": 4.56, "bonded": "Rh to 3 Zn; F to 3 Zn (×2); F to 1 Zn (×4)"}}, "at_the_top": {"bonds_to_the_slab_Å": {"Rh1–Zn(l)": [2.7], "F2–Zn(l)": [2.0, 2.16], "F5–Zn(l)": [2.16, 2.17, 2.2], "F6–Zn(l)": [2.04], "F7–Zn(l)": [1.98]}, "own_bonds_Å": {"Rh1–F2": 2.17, "Rh1–F3": 1.88, "Rh1–F4": 1.88, "Rh1–F5": 2.2, "Rh1–F6": 2.04}, "bader_charge_e": -2.34, "bader_charges_e": {"Rh1": 1.43, "F2": -0.7, "F3": -0.5, "F4": -0.51, "F5": -0.71, "F6": -0.63, "F7": -0.72}, "work_function_eV": {"the_layer_alone": 4.66, "with_it": 6.62}, "wavenumbers_cm-1": "78i 34 44 79 98 103 131 135 171 205 206 226 240 254 280 312 332 354 390 606 607", "structure_Å": "Rh1 0.00 0.00 4.70; F2 1.64 0.88 3.58; F3 1.09 0.86 5.96; F4 -1.22 -0.72 5.94; F5 -1.44 -1.17 3.52; F6 -1.15 1.59 4.16; F7 1.57 -1.75 3.81; Zn(l) -0.05 -0.34 2.03; Zn(l) 2.70 -0.40 2.20; Zn(l) 1.30 2.15 2.07; Zn(l) -1.44 -2.80 2.10; Zn(l) -2.88 -0.33 2.11; Zn(l) -1.45 2.03 2.19; Zn(l) 1.28 -2.80 2.16"}}, "notes": ["RhF6* is bound differently on the clean face (F to 1 Rh (×3)), so the two faces' values are of unlike states.", "Past the top further bonds part, to give RhF4* + 2 F*, so the path doesn't end at the equation's products."], "doubts": ["Some of these results are doubtful; see the notes after them."], "notes_on_the_results": {"doubts": ["On PET-MAD 17 of 112 starts of RhF6* broke up, so it may split as it lands. Its state is only the lowest that stayed whole.", "RhF6* on the clean face has a moment, but r²SCAN+rVV10 would make the whole slab a magnet. So that method ran without spin, and its energy includes rev-vdW-DF2's change with spin, of -0.07 eV."]}, "run_times": ["a search for a fragment's layers with the learned potential PET-MAD (84 atoms): 1,088 s on 16 vCPUs (AMD EPYC).", "anneals by molecular dynamics, and relaxations with a learned potential, and not DFT (80 atoms): 96 s on one shared H100.", "relaxations with a learned potential, and not DFT (80 atoms): 1 s on one shared H100.", "rev-vdW-DF2 relaxation of a slab in our DFT code, 2 runs (80 atoms): 43 to 57 s each on 16 vCPUs (AMD EPYC).", "rev-vdW-DF2 single point on a slab in our DFT code, with a search for lower electronic states, 4 runs (80 to 87 atoms): 45 to 1,240 s each on 16 vCPUs (AMD EPYC, Intel Xeon).", "a search for a fragment's poses with the learned potential PET-MAD (87 atoms): 916 s on 16 vCPUs (AMD EPYC).", "a search for a step's saddles with the learned potential PET-MAD (87 atoms): 2,126 s on 16 vCPUs (Intel Xeon).", "rev-vdW-DF2 search for a saddle and its ends in our DFT code, with the learned potential PET-MAD choosing the steps (87 atoms): 2,790 s on 16 vCPUs (Intel Xeon).", "r²SCAN+rVV10 single point on a slab in our DFT code, with a search for lower electronic states, 2 runs (80 to 87 atoms): 185 to 224 s each on 16 vCPUs (AMD EPYC).", "optB88-vdW single point on a slab in our DFT code, with a search for lower electronic states, 2 runs (80 to 87 atoms): 72 to 91 s each on 16 vCPUs (AMD EPYC, Intel Xeon).", "RPBE single point on a slab in our DFT code, with a search for lower electronic states, 2 runs (80 to 87 atoms): 35 to 184 s each on 16 vCPUs (AMD EPYC, Intel Xeon).", "rev-vdW-DF2 force constants of an adsorbate by finite differences in our DFT code, 2 runs (87 atoms): 399 s each on 16 vCPUs (AMD EPYC, Intel Xeon)."]}